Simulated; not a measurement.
{"formula": "Tl4YNp3S8", "space_group": "R-3m", "property": "Mössbauer parameters", "of": {"nucleus": "237Np"}, "method": {"name": "r²SCAN+rVV10", "program": "dft", "known_error": "In our tests its isomer shifts missed 6 measured ones by 6 mm/s on average, of a range of 92."}, "notes": ["The parameters are for atoms at rest. They are calculated with harder PAW data than usual. Velocities are for the γ ray of 59.54 keV. The coupling is eQVzz, for the ground level's tabulated quadrupole moment Q of +3886 mb (Stone, IAEA, INDC(NDS)-0833, 2021).", "The isomer shift is against NpAl₂, from the density at the nucleus by a straight line that is fitted to the measured shifts of 6 sites. So few sites, of which only one is in a metal, make the known error itself unsure. The one of Np(VI) was missed by 16 mm/s when it was left out of the fit. We haven't compared this nucleus's calculated couplings with measured ones.", "Spin–orbit coupling is left out, which can move the gradients at and beside Tl and Np. In our tests it moved some heavy elements' by next to nothing, and Bi's in Bi₂Se₃ by over half.", "The gradients are those of the magnetic state, whose order, uneven filling of the orbitals or slight distortion can give a site a gradient or an asymmetry that the structure's symmetry forbids.", "The remaining notes are on the crystal's structure and ground state.", "A partly filled 5f shell has several states in r²SCAN, and a calculation can end in one that is up to 0.1 eV per atom above the lowest, with another gap and another ranking of the magnetic orders.", "The ground state's moments on neptunium are the spins alone, without the orbital moments that spin–orbit coupling brings. The real moments on neptunium, and their order, may be quite different, or they may vanish.", "r²SCAN puts the filled 5f levels of neptunium too high and the empty ones too low, so the real gap may be much wider than r²SCAN's.", "The ground state's band edges weren't searched for again with spin–orbit coupling, so its gap with that may be too wide. The ground state's two gaps alone don't show whether spin–orbit coupling has inverted the bands.", "With spin–orbit coupling a gap in r²SCAN+rVV10 is usually too narrow, unless the bands are inverted, so it needn't be nearer the real one than the gap without.", "r²SCAN+rVV10 can choose the wrong magnetic order, or give one to a crystal that really has none."], "caution": "The crystal's structure or ground state is in some doubt; see the notes after the results.", "values": {"sites": {"Np": {"isomer_shift_mm_per_s": 20, "quadrupole_coupling_mm_per_s": null}}}, "structure": {"cell": {"a": 8.177, "c": 22.199}, "sites": [["Tl", "3a", 0, 0, 0], ["Tl", "9e", 0.5, 0, 0], ["Y", "3b", 0, 0, 0.5], ["Np", "9d", 0.5, 0, 0.5], ["S", "6c", 0, 0, 0.2342], ["S", "18h", 0.1695, 0.8305, 0.0994]], "relaxed_in": "r²SCAN+rVV10", "starting_structure": "a calculated one from the Alexandria database"}, "ground_state": {"method": "r²SCAN+rVV10", "program": "dft", "energy_above_hull_meV_per_atom": 5, "magnetic_order": "antiferromagnetic", "kind_of_order_is_decided_in_this_method": false}, "notes_on_the_results": {"notes": ["At Np the calculation gives a quadrupole coupling eQVzz of +31.64 mm/s, from Vzz = +16.2 at 64° to its shortest bond (to S) and η = 0.06, with Vzz in 10²¹ V/m².", "No quadrupole coupling is given as a value, since the f shell may be partly filled, and this calculation can't be relied on for which of its orbitals are filled.", "No hyperfine field is given, since at Np it usually comes mostly from the 5f electrons' orbital moment, which needs spin–orbit coupling.", "The remaining notes are on the crystal's structure and ground state.", "The magnetic order is undecided, since the lowest states are too close to rank with confidence.", "The gap depends on the order: in r²SCAN+rVV10 and on the same k-points, another state, with a net moment of 12.0 μB per formula unit, has a gap that is 0.08 eV narrower."]}, "run_times": {"this_property": ["r²SCAN+rVV10 single point with electric field gradients (32 atoms, 49 k-points, spin-polarised, 800 eV cutoff): 13 min on 16 vCPUs (AMD EPYC)."]}}